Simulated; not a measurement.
{"formula": "La2NiAg", "space_group": "P4/mmm", "property": "orbital make-up of the electronic states", "method": {"name": "r²SCAN, with Löwdin's projections of the states", "program": "our DFT code", "known_error": "In our tests on 61 crystals, our DFT code and VASP agreed within 0.05 eV on a centre and 1 point on a share nine times in ten, but another choice of orbitals often changes a share by 10 to 60% of itself, and typically moves a centre by 0.1 eV, or by 0.3 for an early metal's d and 0.7 for a metal's p."}, "notes": ["Our DFT code projects the states on free atoms' orbitals, made orthogonal by Löwdin's method, and our own script averages over energy, so counts and shares are approximate.", "A shell's centre is the mean energy of the middle 80% of its filled states, over all its element's atoms, and its marks are the means around their 10% and 90% points. Its count includes its share of the bonds, so a formally empty shell has one too.", "Energies are from the Fermi level, and states are counted down to −12 eV, or −17 for La 5d. A shell may have gaps between its marks, so its centre is a mean and needn't be a level. Weight in a distant band can pull a mark far out, and the centre too.", "Densities of states are of both spins, and are converged to about 5%, except beside narrow peaks and in dips. Those at the Fermi level are averaged over about 0.1 eV, so beside a steep edge they take in its tail.", "The rest of the states lies in shells that aren't named, such as most elements' outer s, or in no orbital, as between the atoms. Most metals' empty p shells aren't projected on, so their neighbours' counts and shares take in part of that weight.", "The d shell of La is wide enough to take in part of the neighbours' states, so its weight in the filled states and at the Fermi level can be too high.", "The f shell of La is empty in the free atom, so its count is mixed in from other states, and its weight in the filled states and at the Fermi level depends much on the projection."], "caution": "The crystal's structure or ground state is in some doubt; see the notes after the results.", "structure": {"cell": {"a": 3.621, "c": 7.552}, "sites": [["La", "2g", 0, 0, 0.2218], ["Ni", "1c", 0.5, 0.5, 0], ["Ag", "1d", 0.5, 0.5, 0.5]], "relaxed_in": "r²SCAN", "starting_structure": "a calculated one from the Alexandria database"}, "values": {"filled_shells": {"La 5d": {"electrons_per_atom": 2.3, "centre_eV": -1.92, "lower_mark_eV": -4.1, "upper_mark_eV": -0.2}, "La 4f": {"electrons_per_atom": 0.2, "centre_eV": -1.45, "lower_mark_eV": -3.7, "upper_mark_eV": -0.1}, "Ni 3d": {"electrons_per_atom": 8.8, "centre_eV": -1.78, "lower_mark_eV": -2.3, "upper_mark_eV": -1.1}, "Ag 4d": {"electrons_per_atom": 9.7, "centre_eV": -5.07, "lower_mark_eV": -5.3, "upper_mark_eV": -4.7}}, "states_at_the_fermi_level_per_eV_per_atom": 1.11, "mean_states_per_eV_per_atom_in_ranges_from_the_fermi_level": {"−1.5 to 0 eV": 0.67, "−0.3 to 0 eV": 1.01, "0 to 0.3 eV": 0.93, "0 to 1.5 eV": 1.13}, "shares_at_the_fermi_level_percent": {"La 5d": 56, "Ni 3d": 15, "La 4f": 7, "Ag 4d": 2, "the rest": 21}, "states_at_the_fermi_level_per_eV_per_atom_of_its_element": {"La 5d": 1.24, "La 4f": 0.15, "Ni 3d": 0.66, "Ag 4d": 0.073}}, "ground_state": {"method": "r²SCAN", "program": "our DFT code", "energy_above_hull_meV_per_atom": 53, "magnetic_order": "none"}, "notes_on_the_results": {"notes": ["Within 1.5 eV of the Fermi level the density of states, per eV and atom and averaged over about 0.1 eV, is highest (1.45) at +1.35 eV. Within 1.5 eV of the Fermi level it is lowest (0.41) at −1.10 eV.", "The remaining notes are on the crystal's structure and ground state.", "Another structure of this formula, one built by analogy with a form of La₂CoAg, in space group P2_1/m, lies 49 meV per atom below the crystal."]}, "run_times": {"this_property": ["Our DFT code, r²SCAN single point with density of states (4 atoms, 500 k-points, 2,916-point k-mesh for the density of states): 60 s on 4 vCPUs (Intel Xeon)."]}}